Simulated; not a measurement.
{"formula": "Rb2ZnH4", "space_group": "Pnma", "property": "surface energy and band edges", "of": {"face": "(0 0 1)", "termination": "Rb, with 2 H at 0.35 Å beneath it as cut"}, "method": {"name": "r²SCAN on a slab, with HSE06 for the band edges that are marked so", "program": "dft", "known_error": "In our tests on ten faces, ionisation energies were on average 0.4 eV off in HSE06 and 0.8 in r²SCAN, and up to 1.1 and 1.7 too low (MgO), and seven faces' affinities 0.3 and 0.4 eV off on average, and up to 0.9 and 1.2; the surface energy is untested."}, "notes": ["The cut breaks 24.6 Rb–H (2.89 to 3.42 Å) bonds per nm², for the two new faces together.", "The slab is bare and stoichiometric. A learned potential (PET-OMat) chose its cut and starting positions, from which r²SCAN relaxed it, with its middle held. A reconstruction may have been missed.", "The remaining notes are on the crystal's structure and ground state.", "The gap in r²SCAN is typically 20 to 30% too narrow, by our tests."], "structure": {"cell": {"a": 8.142, "b": 5.997, "c": 10.55}, "sites": [["Rb", "4c", 0.0172, 0.25, 0.185], ["Rb", "4c", 0.3407, 0.25, 0.9045], ["Zn", "4c", 0.2578, 0.25, 0.5825], ["H", "4c", 0.1949, 0.25, 0.4337], ["H", "4c", 0.459, 0.25, 0.5937], ["H", "8d", 0.1835, 0.0261, 0.652]], "relaxed_in": "r²SCAN", "starting_structure": "a calculated one from the Materials Project", "slab": {"atoms": 56, "thickness_A": 21.1, "surface_cell": {"a": 6.0, "b": 8.14, "gamma": 90.0}}}, "values": {"surface_energy_J_per_m2": 0.21, "ionisation_energy_eV": 4.33, "electron_affinity_eV": -0.24, "ionisation_energy_hse06_eV": 4.81, "electron_affinity_hse06_eV": -0.38, "tensile_surface_stress_averaged_over_directions_N_per_m": 0.1, "outer_atoms_move_out_from_slab_middle_A": {"Rb": -0.06}}, "ground_state": {"method": "r²SCAN", "program": "dft", "energy_above_hull_meV_per_atom": 0, "magnetic_order": "none"}, "notes_on_the_results": {"notes": ["The slab's lowest empty level lies 0.6 eV below the crystal's conduction band. It isn't counted as a state of the face, since it is bound by under 0.7 eV, if at all, and so probably spreads into the vacuum."]}, "run_times": {"this_property": ["The learned potential PET-OMat, first guess at the structure, which DFT may not use (28 atoms): 12 s on 4 vCPUs (AMD EPYC).", "The learned potential PET-OMat, screening and relaxations of candidate slabs, 3 runs (at most 128 atoms): from 67 s (1 face) to 10 min (14 faces) on 16 vCPUs (AMD EPYC), summing to 15 min.", "r²SCAN relaxation in a fixed cell, 8 runs (cell with vacuum): from 14 s (28 atoms, 6 k-points, 4 steps) to 28 s (56 atoms, 6 k-points, 4 steps) on 16 vCPUs (AMD EPYC), summing to 3.2 min.", "r²SCAN single point, 5 runs (28 atoms): from 12 s (24 k-points) to 31 s (12 k-points, cell with vacuum) on 4 vCPUs (AMD EPYC), summing to 94 s.", "r²SCAN single point, 10 runs (cell with vacuum): from 11 s (56 atoms, 4 k-points) to 30 s (84 atoms, 8 k-points) on 16 vCPUs (AMD EPYC), summing to 3.0 min.", "r²SCAN single point with band energies, 4 runs (cell with vacuum): from 48 s (84 atoms, 8 k-points, bands at 18 k-points) to 65 s (56 atoms, 12 k-points, bands at 22 k-points) on 16 vCPUs (AMD EPYC), summing to 3.5 min.", "r²SCAN single point with band energies (28 atoms, 18 k-points, bands at 1 k-point): 13 s on 4 vCPUs (AMD EPYC).", "HSE06 single point with band energies (28 atoms, 18 k-points, bands at 4 k-points): 26 s on 16 vCPUs (AMD EPYC).", "HSE06 single point, 4 runs (cell with vacuum): from 24 s (28 atoms, 6 k-points) to 76 s (56 atoms, 6 k-points) on 16 vCPUs (AMD EPYC), summing to 3.8 min.", "Together these used 7.9 vCPU-hours.", "These runs were for 4 cuts of its faces together."]}}